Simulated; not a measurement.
{"formula": "CaVTeO6", "space_group": "P-31c", "property": "phonon spectrum", "method": {"name": "harmonic phonons by finite displacements in r²SCAN", "program": "The DFT code for the forces and phonopy 4.13 for the interpolation, with our own scripts for the force constants and sums", "known_error": "In our tests of r²SCAN on magnetic insulators, mostly with a U, the highest optical frequency at Γ, without any longitudinal shift, was typically 1% from the measured one and at worst 35% (17 crystals), and the entropy, which lacks the spins' part, up to 22% too low (4)."}, "notes": ["The force constants are from frozen waves at 6 distinct wavevectors, on a superlattice that is at least 10 Å across.", "Its magnetic state has less symmetry than its space group, as has any distortion that comes with it, which can split modes, and where it makes two kinds of one named point, the softer is listed.", "The LO–TO splitting is from Born charges and ε∞ found by perturbation theory with PBEsol+U, on the crystal as relaxed in PBEsol+U, with a U of 2.4 eV on V, so the longitudinal modes and the highest frequency are less sure than the rest.", "The optical frequencies at Γ are without the shift of the longitudinal modes.", "The sums over the modes are given whether or not the crystal survives to each temperature, and leave out anharmonicity, thermal expansion and the spins' part.", "An instability between the calculated wavevectors could be missed, as could a weak one to a uniform strain.", "The Debye temperature is that of a Debye spectrum with the same mean frequency, and can lie far from the usual one, which rests on the sound waves.", "The dispersion's lines are in the reciprocal axes of the conventional cell, and run from Γ up to the wave that doubles the primitive cell. A point with * is interpolated, which is least sure for the lowest branches, and can make a real mode imaginary. At ζ = 0 the longitudinal modes have their shift for that direction. The moments make some equivalent directions unlike. Each line is only one of those, and its indices don't say which.", "The values leave out spin–orbit coupling.", "The remaining notes are on the crystal's structure and ground state.", "r²SCAN can choose the wrong magnetic order, or give one to a crystal that really has none."], "caution": "The crystal's structure or ground state is in some doubt; see the notes after the results.", "structure": {"cell": {"a": 5.126, "c": 10.03}, "sites": [["Ca", "2b", 0, 0, 0], ["V", "2c", "1/3", "2/3", 0.25], ["Te", "2d", "2/3", "1/3", 0.25], ["O", "12i", 0.0008, 0.3758, 0.6437]], "relaxed_in": "r²SCAN", "starting_structure": "a calculated one from the Alexandria database"}, "values": {"has_imaginary_modes": false, "highest_frequency_cm-1": 743, "optical_frequencies_at_gamma_cm-1": [74, 74, 112, 135, 144, 163, 168, 185, 187, 191, 208, 212, 233, 235, 252, 270, 274, 280, 282, 313, 316, 325, 326, 341, 349, 374, 375, 415, 427, 458, 467, 482, 487, 499, 505, 547, 551, 577, 580, 585, 585, 628, 638, 641, 677, 682, 692, 693, 694, 699, 735], "highest_longitudinal_frequency_at_gamma_cm-1": 743, "frequencies_at_zone_boundary_cm-1": {"M": [36, 60, 74, 96, 116, 126, 126, 162, 162, 166, 178, 184, 200, 202, 213, 225, 233, 243, 253, 256, 269, 292, 304, 305, 312, 317, 368, 375, 385, 397, 440, 447, 458, 459, 500, 500, 529, 533, 559, 559, 594, 599, 620, 620, 631, 633, 650, 652, 674, 680, 693, 702, 709, 725], "L": [47, 56, 87, 89, 108, 121, 142, 149, 162, 168, 176, 187, 195, 208, 216, 218, 235, 241, 255, 257, 271, 290, 303, 304, 314, 315, 372, 372, 391, 391, 438, 449, 455, 462, 499, 501, 531, 534, 559, 560, 594, 597, 607, 618, 638, 642, 650, 651, 674, 680, 695, 698, 717, 718], "A": [48, 48, 50, 50, 78, 78, 142, 142, 173, 173, 181, 181, 218, 218, 224, 224, 239, 239, 268, 268, 301, 301, 320, 320, 322, 322, 345, 345, 374, 374, 421, 421, 463, 463, 487, 487, 502, 502, 553, 553, 581, 581, 583, 583, 639, 639, 680, 680, 690, 690, 694, 694, 736, 736]}, "dispersion_cm-1": {"(ζ, 0, 0)": {"ζ = 0": [0, 0, 0, 74, 74, 112, 137, 144, 163, 169, 185, 191, 199, 210, 214, 233, 235, 256, 270, 274, 280, 282, 315, 325, 326, 333, 349, 357, 375, 378, 420, 427, 467, 471, 487, 497, 505, 539, 551, 565, 580, 585, 585, 628, 638, 640, 651, 680, 682, 692, 693, 694, 730, 735], "ζ = 1/4*": [41, 59, 66, 93, 107, 122, 134, 143, 160, 170, 177, 180, 189, 211, 218, 229, 229, 239, 242, 250, 288, 302, 307, 313, 331, 339, 358, 361, 386, 395, 421, 430, 467, 468, 499, 501, 527, 536, 548, 562, 584, 593, 596, 621, 639, 646, 650, 666, 678, 682, 692, 702, 715, 728], "ζ = 1/2": [36, 60, 74, 96, 116, 126, 126, 162, 162, 166, 178, 184, 200, 202, 213, 225, 233, 243, 253, 256, 269, 292, 304, 305, 312, 317, 368, 375, 385, 397, 440, 447, 458, 459, 500, 500, 529, 533, 559, 559, 594, 599, 620, 620, 631, 633, 650, 652, 674, 680, 693, 702, 709, 725]}, "(ζ, ζ, 0)": {"ζ = 0": [0, 0, 0, 74, 74, 112, 135, 144, 163, 168, 186, 191, 195, 212, 214, 233, 235, 261, 270, 276, 280, 282, 313, 325, 326, 330, 349, 370, 375, 378, 427, 438, 467, 470, 487, 489, 505, 543, 551, 564, 578, 585, 585, 628, 638, 638, 647, 682, 685, 692, 693, 695, 717, 735], "ζ = 1/3*": [59, 77, 98, 109, 125, 128, 143, 148, 159, 164, 182, 191, 201, 204, 214, 221, 229, 232, 254, 260, 273, 286, 311, 315, 331, 333, 340, 342, 395, 400, 450, 451, 458, 459, 479, 482, 528, 530, 564, 569, 601, 613, 614, 617, 625, 626, 649, 649, 677, 678, 698, 699, 712, 718], "ζ = 1/2": [36, 60, 74, 96, 116, 126, 126, 162, 162, 166, 178, 184, 200, 202, 213, 225, 233, 243, 253, 256, 269, 292, 304, 305, 312, 317, 368, 375, 385, 397, 440, 447, 458, 459, 500, 500, 529, 533, 559, 559, 594, 599, 620, 620, 631, 633, 650, 652, 674, 680, 693, 702, 709, 725]}, "(0, 0, ζ)": {"ζ = 0": [0, 0, 0, 74, 74, 112, 138, 144, 163, 169, 185, 187, 208, 212, 225, 233, 235, 252, 270, 274, 280, 306, 316, 319, 325, 326, 341, 349, 374, 375, 415, 427, 459, 467, 487, 487, 499, 505, 551, 553, 579, 580, 585, 585, 638, 641, 677, 682, 688, 692, 693, 694, 729, 735], "ζ = 1/4*": [25, 25, 42, 67, 67, 103, 140, 143, 167, 171, 183, 185, 211, 215, 227, 231, 232, 248, 268, 269, 290, 307, 318, 318, 324, 325, 342, 348, 374, 375, 417, 425, 460, 466, 487, 487, 500, 504, 552, 553, 579, 581, 584, 585, 638, 640, 678, 681, 689, 691, 693, 694, 731, 736], "ζ = 1/2": [48, 48, 50, 50, 78, 78, 142, 142, 173, 173, 181, 181, 218, 218, 224, 224, 239, 239, 268, 268, 301, 301, 320, 320, 322, 322, 345, 345, 374, 374, 421, 421, 463, 463, 487, 487, 502, 502, 553, 553, 581, 581, 583, 583, 639, 639, 680, 680, 690, 690, 694, 694, 736, 736]}}, "density_of_states": {"bin_width_cm-1": 40, "percent_of_modes": [0, 4, 5, 6, 9, 8, 5, 7, 5, 5, 3, 5, 4, 5, 6, 5, 8, 8, 1]}, "mean_frequency_cm-1": 386, "mean_frequency_by_element_cm-1": {"Ca": 191, "V": 316, "Te": 239, "O": 454}, "debye_temperature_of_the_mean_frequency_K": 740, "widest_gap_cm-1": 7, "branch_groups": [{"branches": 30, "range_cm-1": [0, 406], "kinetic_energy_percent": {"O": 49, "Ca": 20, "Te": 16, "V": 15}}, {"branches": 24, "range_cm-1": [413, 743], "kinetic_energy_percent": {"O": 89}}], "zero_point_energy_meV_per_atom": 71.7, "vibrational_free_energy_meV_per_atom": {"50 K": 72, "100 K": 70, "200 K": 62, "298 K": 47, "600 K": -35, "1000 K": -197}, "vibrational_entropy_J_per_K_mol_atoms": {"50 K": 1.2, "100 K": 4.4, "200 K": 11.6, "298 K": 18.1, "600 K": 32.7, "1000 K": 44.8}, "isochoric_heat_capacity_J_per_K_mol_atoms": {"50 K": 2.5, "100 K": 7.0, "200 K": 14.1, "298 K": 18.3, "600 K": 22.9, "1000 K": 24.2}, "isochoric_specific_heat_at_298_K_J_per_g_K": 0.525, "mean_on_site_force_constant_N_per_m": {"Ca": 97, "V": 389, "Te": 714, "O": 228}, "rms_displacement_along_one_axis_at_298_K_Å": {"Ca": 0.091, "V": 0.082, "Te": 0.076, "O": 0.091}, "rms_displacement_along_one_axis_at_0_K_Å": {"Ca": 0.05, "V": 0.041, "Te": 0.032, "O": 0.056}, "rms_displacement_by_axis_at_298_K_Å": {"Ca": {"c": 0.079, "perpendicular to c": 0.097}, "V": {"c": 0.09, "perpendicular to c": 0.078}, "Te": {"c": 0.086, "perpendicular to c": 0.071}, "O": {"c": 0.091, "perpendicular to c": 0.092}}}, "ground_state": {"method": "r²SCAN", "program": "dft", "energy_above_hull_meV_per_atom": 38, "magnetic_order": "antiferromagnetic"}, "notes_on_the_results": {"notes": ["The zone's boundary is listed only where a wave doubles the cell. The softest mode there has 56% of its kinetic energy on Te, 21% on O, 12% on V and 11% on Ca.", "The forces are those of its calculated antiferromagnetic order at 0 K.", "The remaining notes are on the crystal's structure and ground state.", "In its magnetic order, a distortion strains the crystal by up to 1.7% and shifts atoms by up to 0.05 Å, which is averaged out in the structure that is given.", "Without a U, the gap in r²SCAN of a compound with moments on an open d shell can be several times too narrow."]}, "run_times": {"this_property": ["r²SCAN single point, 134 runs (spin-polarised): from 46 s (36 atoms, 120 k-points) to 5.0 min (72 atoms, 60 k-points) on 16 vCPUs, summing to 4.9 h.", "PBEsol+U single point, 2 runs (36 atoms, 24 k-points, spin-polarised): 26 to 38 s each on 4 vCPUs (AMD EPYC).", "PBEsol+U single point (36 atoms, 90 k-points, spin-polarised): 26 s on 16 vCPUs (AMD EPYC).", "PBEsol+U search for the lowest filling of the orbitals (36 atoms, 6 k-points, spin-polarised, light settings): 2.5 min on 4 vCPUs (AMD EPYC).", "PBEsol+U relaxation (36 atoms, 24 k-points, spin-polarised, 8 steps): 40 s on 16 vCPUs (AMD EPYC).", "PBEsol+U single point with band energies, 3 runs (36 atoms, 90 k-points, spin-polarised): from 24 s (bands at 10 k-points) to 63 s (bands at 75 k-points) on 16 vCPUs (AMD EPYC), summing to 2.1 min.", "PBEsol+U DFPT permittivity and Born charges with their ground state (36 atoms, 54 k-points, further k-points of its own for the field's response, spin-polarised): 89 s on 16 vCPUs (AMD EPYC).", "phonopy, phonon spectrum and thermal properties from given force constants (18 atoms): 9 s on 4 vCPUs (AMD EPYC).", "phonopy, phonon density of states from given force constants (18 atoms): 5 s on 4 vCPUs (AMD EPYC).", "phonopy, phonon dispersion from given force constants (18 atoms): 2 s on 4 vCPUs (AMD EPYC).", "Together these used 80 vCPU-hours."]}}